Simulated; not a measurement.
{"formula": "MnAu4", "space_group": "I4/m", "property": "electric field gradients and quadrupole couplings", "method": {"name": "r²SCAN", "program": "dft", "known_error": "These runs use the DFT code's usual PAW data, as the ground state did."}, "notes": ["The gradients are for atoms at rest. Vzz is the tensor's principal value of largest size. A coupling is the size of eQVzz/h, for the isotope's tabulated quadrupole moment Q (Stone, IAEA, INDC(NDS)-0833, 2021).", "Spin–orbit coupling is left out, which can move the gradients at and beside Au. In our tests it moved some heavy elements' by next to nothing, and Bi's in Bi₂Se₃ by over half.", "The gradients are those of the magnetic state, whose order, uneven filling of the orbitals or slight distortion can give a site a gradient or an asymmetry that the structure's symmetry forbids. Where it makes a site's atoms differ, the largest is given. An NQR line leaves out the hyperfine field of that order, which would split it.", "The remaining notes are on the crystal's structure and ground state.", "r²SCAN can give a metal moments that are too large, or that the real one lacks, and can choose the wrong order."], "caution": "Some of these results are doubtful; see the notes after them.", "structure": {"cell": {"a": 6.516, "c": 4.016}, "sites": [["Mn", "2a", 0, 0, 0], ["Au", "8h", 0.2045, 0.3983, 0]], "relaxed_in": "r²SCAN", "starting_structure": "a calculated one from the Materials Project"}, "values": {"sites": {"Mn": {"Vzz_1e21_V_per_m2": -0.64, "asymmetry": 0.0, "isotope": "55Mn", "quadrupole_coupling_size_MHz": 5.08, "highest_NQR_line_MHz": 1.52}, "Au": {"Vzz_1e21_V_per_m2": -4.29, "asymmetry": 0.6, "Vzz_axis": "at right angles to c", "isotope": "197Au", "quadrupole_coupling_size_MHz": 56.7, "highest_NQR_line_MHz": 30.0}}}, "ground_state": {"method": "r²SCAN", "program": "dft", "energy_above_hull_meV_per_atom": 0, "magnetic_order": "ferromagnetic"}, "notes_on_the_results": {"notes": ["By Löwdin's projections in the DFT code, Au's d orbitals hold 9.75 electrons, and dxy + dx²−y² − (dxz + dyz)/2 − dz² is 0.00, with z along the axis of Vzz. These counts move charge from anions to cations, so they compare only between sites with like neighbours, and to about 0.03 electron. A positive imbalance makes Vzz more positive, but uneven p orbitals, which aren't counted, often outweigh it.", "The gradient at Au is less sure than the known error says. Those of linear gold(I) were 11 to 38% too small, and those of square-planar gold(III) up to 1.9 mm/s off, most of all where the measured one is near zero.", "At Mn, a coarser mesh of k-points may change the gradient by up to a quarter, or by 0.04 × 10²¹ V/m² where it is small."]}, "run_times": {"this_property": ["r²SCAN single point with electric field gradients (5 atoms, 4,860 k-points, spin-polarised): 38 s on 16 vCPUs (Intel Xeon).", "r²SCAN single point with electric field gradients on a coarser k-mesh as a check (5 atoms, 2,592 k-points, spin-polarised): 88 s on 4 vCPUs (Intel Xeon).", "r²SCAN single point (5 atoms, 1,280 k-points, spin-polarised): 84 s on 4 vCPUs (Intel Xeon).", "Together these used 22 vCPU-minutes."]}}